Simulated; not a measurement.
{"formula": "Sm(NO3)3·6H2O", "space_group": "P-1", "property": "relaxed structure and formation energy", "method": {"name": "r²SCAN+rVV10", "program": "our DFT code", "known_error": "On molecular and organic crystals with hydrogen in our tests, none with a Hubbard U, it put 14 formation energies 0.1 eV per atom below their measured enthalpies, and made volumes 5% too small, on average. Its competing phases and elements may have used any of our builds. Put on one zero, their energies agreed within 0.13 meV per atom in nine of ten, but about one magnetic run in fifty ended in another state."}, "notes": ["DFT took every step of the relaxation. No distortion of lower symmetry was looked for, except any that an order of spins or orbitals brings, so the crystal may be unstable against one.", "The hull is built from a list of measured and predicted phases of these elements, in the same method. Most of those were relaxed by a learned potential and then loosely by DFT, which in a few left the potential's cell as it was.", "The formation energy leaves out zero-point energy, which matters with so much hydrogen.", "A label such as N1 counts that element's sites, in the structure's order.", "The relaxed crystal is itself among the listed phases, one from the Materials Project.", "Sm is calculated as trivalent, with its 4f electrons held in the core, so their moment and levels are left out. Its PAW file is pslibrary's, regenerated with an added f projector that was set by agreement with VASP.", "Holding 4f in the core leaves false steps in formation energy from one lanthanide to the next. In our tests against measurement, and relative to La₂O₃, the sesquioxides in plain r²SCAN are bound too weakly by 0.4 eV for each Pr, 0.25 for Nd and 0.1 for Sm, and too strongly by up to 0.1 for Tb to Er and 0.2 for Tm. Gd's and Lu's, with 4f in the valence, are 0.15 and 0.2 too weak on that scale. The steps are smaller in alloys. The energy above the hull mostly cancels these steps. A frozen 4f shell overstates the lanthanides' contraction. In our r²SCAN tests against measured cells, insulators' volumes were typically 2% too large with Pr or Nd and 1 to 2% too small with Dy to Tm, against 0.5% too large with Y, La or Lu. Sm's empty 4f level may really lie below the conduction band, and narrow the gap.", "The gap in r²SCAN+rVV10 is usually too narrow, unless a real 4f level lies inside it."], "caution": "Some of these results are doubtful; see the notes after them.", "structure": {"cell": {"a": 6.563, "b": 9.065, "c": 11.473, "alpha": 108.31, "beta": 92.1, "gamma": 113.12}, "sites": [["N", "2i", 0.0515, 0.2292, 0.3139], ["N", "2i", 0.256, 0.3308, 0.6764], ["N", "2i", 0.2669, 0.3383, 1.0057], ["H", "2i", 0.1731, 0.6307, 0.8033], ["H", "2i", 0.2307, 0.0344, 0.0089], ["H", "2i", 0.2442, 0.024, 0.5127], ["H", "2i", 0.1902, 0.5955, 0.4708], ["H", "2i", 0.2396, 0.6099, 0.1158], ["H", "2i", 0.2534, 0.8604, 0.9758], ["H", "2i", 0.2702, 0.8514, 0.4531], ["H", "2i", 0.394, 0.6684, 0.8851], ["H", "2i", 0.4537, 0.7597, 0.2105], ["H", "2i", 0.4275, 0.6603, 0.4387], ["H", "2i", 0.4428, 0.8187, 0.6334], ["H", "2i", 0.4451, 0.8375, 0.7763], ["Sm", "2i", 0.1014, 0.9048, 0.2261], ["O", "2i", 0.0215, 0.3609, 0.3483], ["O", "2i", 0.0528, 0.1557, 0.2003], ["O", "2i", 0.0792, 0.1596, 0.3891], ["O", "2i", 0.1071, 0.3662, 0.7275], ["O", "2i", 0.1205, 0.3862, 0.9821], ["O", "2i", 0.2299, 0.9491, 0.043], ["O", "2i", 0.2611, 0.1899, 0.6738], ["O", "2i", 0.2533, 0.1957, 0.9318], ["O", "2i", 0.2444, 0.9423, 0.4342], ["O", "2i", 0.2987, 0.7267, 0.1761], ["O", "2i", 0.3034, 0.7229, 0.8635], ["O", "2i", 0.3239, 0.6999, 0.4839], ["O", "2i", 0.3901, 0.4258, 0.6315], ["O", "2i", 0.4209, 0.427, 0.0972], ["O", "2i", 0.4851, 0.1026, 0.2801]], "relaxed_in": "r²SCAN+rVV10", "before_relaxation": {"source": "a calculated one from the Materials Project", "space_group": "P-1", "cell": {"a": 6.988, "b": 9.427, "c": 12.023, "alpha": 110.75, "beta": 91.76, "gamma": 109.59}, "sites": [["N", "2i", 0.0542, 0.2187, 0.3134], ["N", "2i", 0.2411, 0.3162, 0.6801], ["N", "2i", 0.2494, 0.3274, 0.9974], ["H", "2i", 0.2044, 0.6415, 0.8059], ["H", "2i", 0.2167, 0.016, 0.0185], ["H", "2i", 0.2231, 0.0048, 0.4929], ["H", "2i", 0.2252, 0.6176, 0.4747], ["H", "2i", 0.2517, 0.6086, 0.1182], ["H", "2i", 0.2611, 0.8524, 0.9751], ["H", "2i", 0.2699, 0.8415, 0.4425], ["H", "2i", 0.412, 0.6826, 0.8854], ["H", "2i", 0.4311, 0.7612, 0.2162], ["H", "2i", 0.4424, 0.6721, 0.4351], ["H", "2i", 0.4753, 0.8378, 0.6388], ["H", "2i", 0.4796, 0.8522, 0.7748], ["Sm", "2i", 0.0966, 0.8963, 0.2217], ["O", "2i", 0.0253, 0.3492, 0.3499], ["O", "2i", 0.0569, 0.1431, 0.2014], ["O", "2i", 0.0806, 0.15, 0.3845], ["O", "2i", 0.1124, 0.3701, 0.7357], ["O", "2i", 0.1155, 0.3821, 0.9747], ["O", "2i", 0.2267, 0.9319, 0.045], ["O", "2i", 0.2292, 0.1723, 0.6706], ["O", "2i", 0.2311, 0.1829, 0.9271], ["O", "2i", 0.2375, 0.9242, 0.4192], ["O", "2i", 0.2917, 0.7233, 0.1733], ["O", "2i", 0.3257, 0.7332, 0.8596], ["O", "2i", 0.3448, 0.7138, 0.4829], ["O", "2i", 0.3735, 0.3981, 0.6375], ["O", "2i", 0.3935, 0.4118, 0.0848], ["O", "2i", 0.4534, 0.0916, 0.2772]]}}, "values": {"formation_energy_eV_per_atom": -1.099, "energy_above_hull_meV_per_atom": 0, "band_gap_eV": 3.9, "gap_is_direct": true, "least_direct_gap_eV": 3.9, "density_g_per_cm3": 2.52, "volume_Å3_per_atom": 9.45, "magnetic_order_without_4f_moments": "none", "dimensions_of_bonding": 0, "is_polar": false, "nearest_neighbours_Å": {"H–O": 0.97, "N–O": 1.22, "Sm–O": 2.36}, "neighbours": {"N1, N2 and N3": "3 O at 1.22 to 1.28 Å", "H1 and H9": "1 O at 0.97 Å, facing 1 O at 2.06 to 2.13 Å (O–H···O 127 to 163°)", "H2, H3, H4, H5, H8 and H10": "1 O at 0.97 to 0.98 Å, facing 1 O at 1.76 to 1.97 Å (O–H···O 141 to 177°)", "H6, H7, H11 and H12": "1 O at 0.98 to 0.99 Å, facing 1 O at 1.63 to 1.71 Å (O–H···O 175 to 178°)", "Sm": "10 O at 2.36 to 2.75 Å", "O1, O13 and O14": "1 N at 1.22 to 1.23 Å", "O2, O3, O4, O5, O7 and O8": "1 N at 1.25 to 1.28 Å and 1 Sm at 2.52 to 2.75 Å", "O6, O9, O10 and O15": "2 H at 0.97 to 0.99 Å (107 to 108° apart) and 1 Sm at 2.36 to 2.40 Å", "O11 and O12": "2 H at 0.97 to 0.98 Å (104 to 106° apart)"}, "shortest_distances_of_other_pairs_Å": {"N–Sm": 2.95}, "lowest_mixture_of_other_formulas": [{"formula": "(H3O)NO3·2H2O", "space_group": "P2_12_12_1", "share_of_atoms": 0.677, "formation_energy_eV_per_atom": -0.889, "structure_is_from": "the Materials Project"}, {"formula": "Sm(NO3)(OH)2", "space_group": "P2_1", "share_of_atoms": 0.218, "formation_energy_eV_per_atom": -1.678, "structure_is_by_analogy": true}, {"formula": "Sm(NO3)3", "space_group": "P2_1/c", "share_of_atoms": 0.105, "formation_energy_eV_per_atom": -1.085, "structure_is_by_analogy": true}], "energy_above_that_mixture_meV_per_atom": -17}, "measured": ["Measured: density 2.375 g/cm³.", "Measured: formation enthalpy -3065 kJ/mol for Sm(NO3)3(H2O)6 (hexahydrate).", "Measured: formation enthalpy -3065 kJ/mol for Sm(NO3)3(H2O)6, or -1.0247 eV/atom (hexahydrate)."], "notes_on_the_results": {"notes": ["Through its 3 O, each N shares an edge with 1 Sm. Through its 10 O, Sm shares edges with 3 N.", "The strongest bonds, judged by their lengths, form separate SmN₃H₈O₁₃ and H₂O groups, and the shortest contact between those is H–O at 1.63 Å. Between atoms other than H it is O–O at 2.62 Å.", "The formation energy is relative to N₂ molecules, H₂ molecules, rhombohedral Sm and O₂ molecules.", "Learned potentials relaxed some other structures of this formula and put them higher, and DFT didn't calculate them, so one may still be lower.", "No moments survive from a start with parallel spins.", "The band gap is direct, at the zone-boundary point k = (0, 0.5, 0). Here k is in the reciprocal axes of the conventional cell."]}, "run_times": {"relaxation_and_ground_state": ["The learned potential PET-OMat, first guess at the structure, which DFT may not use (62 atoms): 50 s on 4 vCPUs (AMD EPYC).", "Our DFT code, r²SCAN+rVV10 single point, 2 runs (62 atoms, 18 k-points, spin-polarised): 22 to 31 s each on 16 vCPUs (Intel Xeon).", "Our DFT code, r²SCAN+rVV10 relaxation, 7 runs (62 atoms): from 8 s (12 k-points, 2 steps) to 50 s (18 k-points, 10 steps) on 16 vCPUs, summing to 3.8 min.", "Our DFT code, r²SCAN+rVV10 single point with band energies, 3 runs (62 atoms, 18 k-points): from 13 s (bands at 38 k-points) to 25 s (bands at 109 k-points) on 16 vCPUs, summing to 56 s.", "Together these used 93 vCPU-minutes."]}}